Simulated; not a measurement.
{"molecule": "WClBr2", "what": "The cross section and rate for the ionisation of dibromochlorotungsten by electrons, with its polarisability, in the gas", "formula": "Br2ClW", "about": "Each species is calculated as one molecule in vacuum, in its lowest form found. Molecules are chosen to fill series, and some have never been made.", "series": ["The ions of MClBr2, in the gas", "The ions of WClX2, in the gas", "The ions of WClₙBr2, in the gas", "The ions of WCl₃₋ₙBrₙ, in the gas", "The ions of WClBrₙ, in the gas"], "method": {"structure": "The lowest form found of the neutral, a quartet, from starts that the learned potential OrbMol-v2 proposed. It was relaxed in ωB97X-D3(BJ), in PySCF.", "cross_section": "The binary-encounter-Bethe (BEB) model of Kim and Rudd (Phys. Rev. A 50, 3954), a formula with no fitted constant, on the binding and kinetic energies of Hartree–Fock orbitals from PySCF 2.15.1. Those are in def2-TZVP. The level with the largest share (85%) of the orbital that ωB97X-D3(BJ)'s ion lacks is moved to ωB97M-V's vertical ionisation energy, as is any that lies above that, and the others keep Hartree–Fock's energies, which are often too deep. The rates depend strongly on those levels, so they're rougher than the peak. It's the total over all the ions that a collision gives, but leaves out excitation followed by autoionisation. Orbitals of like energies are listed together. Atoms beyond Ne have that basis uncontracted, and SBKJC core potentials, after Huo and Kim (Chem. Phys. Lett. 319, 576). Ionisation from those cores is left out.", "on_G₀W₀'s_levels": "The same sum, on ωB97X-D3(BJ)'s orbitals in that basis, with their binding energies from PySCF's G₀W₀ (density-fitted, by analytic continuation), and with no level moved. Each estimates a band of the photoelectron spectrum, without spin–orbit coupling, though beyond about 20 eV a real band often breaks up into satellites. Levels that DFT puts deeper than 40 eV only keep DFT's energies, and are marked so. A level's make-up is Löwdin's, in the free atoms' orbitals. Each spin has levels of its own, which only roughly stand for the ion's multiplets.", "dipole_and_polarisability": "ωB97M-V without its VV10 term, in PySCF, with all electrons in x2c-TZVPPall and diffuse functions. The polarisability is the electronic part alone, from the dipole in small static fields."}, "checks_against_measurements": ["On 1 measured peak cross section of a transition metal's compound, BEB on Hartree–Fock's levels is off by 0.30 Å² (2.0%), but that is too few to judge. BEB on G₀W₀'s levels is off by 9.7%.", "The rates, and the cross sections away from the peak, aren't checked.", "On 23 measured first photoelectron bands of transition metals' compounds (mostly closed shells), G₀W₀ is off by a mean of 0.25 eV (2.6%) and at most 0.7 eV, which passes the limit of 5% that was set beforehand. Their deeper levels aren't checked.", "On 16 measured polarisabilities (of hydrides, halides, three metallocenes and OsO4), ωB97M-V is off by a mean of 0.31 Å³ (3.6%), which passes the limit of 6% that was set beforehand, as do its trends. It had no case like this one, so this counts as unchecked."], "vertical_ionisation_energy_eV": {"ωB97M-V": 8.36, "PBE0-D3(BJ)": 8.23, "r²SCAN-D4": 8.04, "B2GP-PLYP-D3(BJ)": 8.09, "CCSD(T)": 8.2}, "Hartree–Fock_orbitals_[binding_eV,kinetic_eV,electrons]": [[10.1, 35.2, 1, "moved to the ionisation energy"], [10.3, 39.1, 1], [11.4, 37.2, 1], [11.6, 18.6, 1], [12.0, 17.9, 3], [12.4, 17.6, 2], [12.9, 21.2, 2], [13.2, 22.3, 2], [14.0, 22.7, 3], [14.1, 30.3, 1], [14.2, 23.9, 1], [14.8, 29.0, 1], [15.2, 24.7, 2], [28.3, 14.3, 4], [29.8, 15.6, 2], [51.5, 51.5, 1], [53.8, 50.0, 2], [57.3, 49.5, 2], [58.5, 48.8, 1], [94.0, 37.0, 1], [97.2, 36.2, 1]], "BEB_cross_section_Å²": {"10 eV": 0.159, "12 eV": 0.495, "15 eV": 2.47, "20 eV": 6.48, "30 eV": 11.2, "50 eV": 14.6, "70 eV": 15.0, "100 eV": 14.3, "200 eV": 11.0, "500 eV": 6.29, "1000 eV": 3.77}, "its_peak": {"eV": 66, "Å²": 15.0}, "BEB_rate_coefficient_for_Maxwellian_electrons_m³_per_s": {"kT = 2 eV": {"value": 4.1e-16, "with_the_methods'_highest_and_lowest_ionisation_energies": [4.1e-16, 4.5e-16]}, "kT = 3 eV": {"value": 3.4e-15, "with_the_methods'_highest_and_lowest_ionisation_energies": [3.4e-15, 3.6e-15]}, "kT = 5 eV": {"value": 2.2e-14, "with_the_methods'_highest_and_lowest_ionisation_energies": [2.2e-14, 2.3e-14]}, "kT = 10 eV": {"value": 1.1e-13, "with_the_methods'_highest_and_lowest_ionisation_energies": [1.1e-13, 1.1e-13]}}, "on_G₀W₀'s_levels": {"G₀W₀_levels_[binding_eV,kinetic_eV,electrons,make-up]": [[8.4, 41.3, 2, "62% W 5d, 27% Br 4p"], [9.4, 36.7, 1, "76% W 5d, 21% W 6s"], [11.2, 18.6, 3, "91% Br 4p"], [11.5, 18.4, 1, "88% Br 4p"], [11.8, 18.5, 3, "85% Br 4p"], [12.2, 23.2, 2, "56% Br 4p, 22% Cl 3p"], [12.3, 22.5, 2, "70% Cl 3p, 24% Br 4p"], [13.0, 24.6, 2, "52% Cl 3p, 26% W 5d"], [13.1, 23.9, 2, "50% Br 4p, 23% W 5d"], [13.3, 24.1, 1, "60% Br 4p, 22% W 5d"], [14.1, 24.4, 2, "61% Cl 3p"], [24.2, 14.6, 4, "89% Br 4s"], [25.1, 15.5, 2, "84% Cl 3s"], [47.9, 51.0, 1, "100% W 5p", "DFT's"], [49.4, 49.9, 2, "98% W 5p", "DFT's"], [51.0, 49.7, 3, "99% W 5p", "DFT's"], [85.7, 37.2, 2, "99% W 5s", "DFT's"]], "BEB_cross_section_Å²": {"10 eV": 0.314, "12 eV": 1.01, "15 eV": 3.88, "20 eV": 8.36, "30 eV": 13.6, "50 eV": 17.1, "70 eV": 17.3, "100 eV": 16.3, "200 eV": 12.4, "500 eV": 7.02, "1000 eV": 4.19}, "its_peak": {"eV": 63, "Å²": 17.4}, "BEB_rate_coefficient_for_Maxwellian_electrons_m³_per_s": {"kT = 2 eV": 6.7e-16, "kT = 3 eV": 5e-15, "kT = 5 eV": 3e-14, "kT = 10 eV": 1.4e-13}, "agreement": "Its first level, at 8.38 eV, is 2% below ωB97M-V's vertical ionisation energy without its spin–orbit shift. Its peak is 16% above that on Hartree–Fock's levels, and its rate at kT = 3 eV is 48% above theirs."}, "in_ωB97M-V": {"dipole_moment_D": 0.13, "mean_polarisability_Å³": 14.7}, "atoms_in_ωB97X-D3(BJ)_Å": "W 0.000 0.000 0.000; Cl 0.510 -2.184 0.123; Br -2.165 0.678 -0.739; Br 1.622 1.637 0.618", "run_times": ["ωB97X-D3(BJ) relaxations of a neutral species, with its vibrations, and its single points in four functionals and with spin–orbit coupling, and its ions at that structure, its Hartree–Fock orbitals and its dipole in small fields, in PySCF (4 atoms): 1,256 s on 8 vCPUs (AMD EPYC).", "ωB97X-D3(BJ) single points of a neutral and its cation, with the neutral's Hartree–Fock orbitals and G0W0 levels, in PySCF (4 atoms): 140 s on 4 vCPUs (Intel Xeon)."]}